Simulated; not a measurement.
{"formula": "BaFeBr4", "space_group": "I4_122", "property": "magnetic ground state among collinear orders", "method": {"name": "r²SCAN+U+rVV10 (U = 2.5 eV on Fe)", "program": "dft", "known_error": "On oxides and halides with a U in our tests, it told rightly whether a magnet has a net moment or is an antiferromagnet in 158 of 184, missed measured ordered moments by 0.3 μB on average, and gave an order to 10 of 11 that really have none. Its competing phases and elements may have used any of our builds. Put on one zero, their energies agreed within 0.13 meV per atom in nine of ten, but about one magnetic run in fifty ended in another state."}, "notes": ["The moments are spins alone, and a site's is that within a sphere whose radius is about 0.4 of its atom's shortest bond.", "In our tests on five chlorides and bromides, the gap in r²SCAN with a U was up to 1.5 eV too narrow.", "With a U, an order of the d orbitals can distort a crystal far more than it really does."], "caution": "Some of these results are doubtful; see the notes after them.", "values": {"magnetic_order": "antiferromagnetic", "kind_of_order_is_decided_in_this_method": true, "net_moment_μB_per_formula_unit": 0.0, "site_moments_μB": {"Fe": [3.55, -3.55], "Br": [0.03, -0.03]}, "list_of_orders": [{"order": "the ground state's order (spins opposed in all of the Fe–Fe pairs at 5.52 Å)", "energy_meV_per_magnetic_atom": -1.7}, {"order": "spins opposed in 1/4 of the Fe–Fe pairs at 5.52 Å", "energy_meV_per_magnetic_atom": -1.4}, {"order": "spins opposed in half of the Fe–Fe pairs at 5.52 Å", "energy_meV_per_magnetic_atom": -0.9}, {"order": "spins opposed in 3/4 of the Fe–Fe pairs at 5.52 Å", "energy_meV_per_magnetic_atom": -0.6}, {"order": "parallel spins", "energy_meV_per_magnetic_atom": 0}]}, "structure": {"cell": {"a": 10.152, "c": 8.696}, "sites": [["Ba", "4a", 0, 0, 0], ["Fe", "4b", 0, 0, 0.5], ["Br", "16g", 0.0063, 0.1853, 0.3199]], "relaxed_in": "r²SCAN+U+rVV10 (U = 2.5 eV on Fe)", "starting_structure": "a calculated one from the Alexandria database"}, "ground_state": {"method": "r²SCAN+U+rVV10", "program": "dft", "energy_above_hull_meV_per_atom": 90}, "notes_on_the_results": {"notes": ["By their coarse meshes of k-points, the list's energies can be several meV off.", "The crystal's relaxation began in space group I4_1/amd with 12 atoms in the primitive cell, and didn't keep that symmetry.", "Spins are opposed in all of the Fe–Fe pairs at 5.52 Å. The spins form alternating (110) layers, 3.6 Å apart.", "This is the lowest state found from six collinear starts. The list's distances and energies, per Fe, are from rougher runs with fewer k-points, on the structure relaxed from parallel spins. With the full k-points, and relaxed only where that promised a gain, this state lies 1.7 meV per Fe below parallel spins. Relaxing this order promised next to no gain, so its structure is the one to which the parallel start relaxed. The list leaves out the state without moments, which lies at +4035.", "The electrons with a U may settle in several states, and this is the lowest that a search found in this cell. The orbitals with a U have less symmetry than the starting structure, and the atoms were free to follow. A run that starts from free atoms' orbitals, with high parallel spins, ends instead in another insulating state. That lies 6 meV per atom above the lowest state that a search of the orbitals finds, with both on a starting guess that a learned potential had relaxed and DFT hadn't."]}}